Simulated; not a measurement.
{"formula": "CuTe", "space_group": "Pmmn", "property": "sound speeds, the Debye temperature, and rough estimates of the thermal conductivity", "method": {"name": "Christoffel's equation for sound, starting from the crystal as relaxed in r²SCAN+D4", "program": "dft", "run_in": "r²SCAN+D4", "by_quantity": ["Debye temperature, longitudinal speed of sound, transverse speed of sound: r²SCAN+D4, from the elastic constants"], "in_general": "The elastic constants, from strained cells in the ground state's own method, give the speeds and the Debye temperature. Cahill's model gives the conductivity of a glass, and Slack's formula a rough one for the crystal, with no scattering calculated and the anharmonicity guessed from Poisson's ratio. In our test on 51 measured crystals, with r²SCAN's elastic constants, Slack's was typically off by a factor of 2.6, either way. The ground state's own program gives the stresses. Our own scripts fit the elastic constants to them, and apply the published formulas."}, "structure": {"origin_choice": 2, "cell": {"a": 3.241, "b": 3.976, "c": 7.089}, "sites": [["Cu", "2a", 0.25, 0.25, 0.035], ["Te", "2b", 0.25, 0.75, 0.2683]], "relaxed_in": "r²SCAN+D4", "starting_structure": "a measured one from the Crystallography Open Database"}, "values": {"longitudinal_sound_speed_of_a_polycrystal_in_km/s": 2.63, "shear_sound_speed_of_a_polycrystal_in_km/s": 1.49, "Debye_mean_of_the_sound_speeds_in_km/s": 1.6, "highest_sound_speed_in_any_direction_in_km/s": 3.62, "lowest_sound_speed_in_any_direction_in_km/s": 1.21, "acoustic_impedance_of_a_polycrystal_in_MRayl": 18.2, "Debye_temperature_from_the_elastic_constants_in_K": 168, "least_lattice_thermal_conductivity_at_300_K_by_Cahill's_model_in_W/(m_K)": 0.38, "lattice_thermal_conductivity_at_300_K_by_Slack's_formula_in_W/(m_K)": null}, "notes_on_the_results": {"notes": ["Sound, from the elastic constants by the DFT code's r²SCAN+D4: in a polycrystal 2.63 km/s lengthwise and 1.49 in shear, from a bulk modulus of 27.5 GPa, a shear modulus of 15.3 GPa and a density of 6.95 g/cm³. Its acoustic impedance is 18.2 MRayl.", "The three waves' speeds in km/s are 2.47, 1.81 and 1.21 along a; 3.62, 1.81 and 1.53 along b; 2.04, 1.53 and 1.21 along c. Over all directions they range from 1.21 to 3.62.", "Debye temperature: 168 K, from a mean speed of 1.60 km/s, which is over the single crystal's directions and weights the slowest waves most.", "Cahill's model gives 0.38 W/(m K) at 300 K for the conductivity that its lattice would have as a glass, which is roughly the least that it could have.", "In r²SCAN+D4 it is a metal, whose electrons carry and scatter heat, so Slack's estimate is left out.", "A scan of these strained cells with the program dftd4 found no sharp step in D4."]}, "run_times": {"this_calculation": ["r²SCAN+D4 relaxation in a fixed cell for the elastic constants, 7 runs (4 atoms, 4,807 k-points): from 52 s (2 steps) to 7.0 min (5 steps) on 16 vCPUs, summing to 20 min.", "dftd4, D4 dispersion coefficients under strain (4 atoms): 1 s on 4 vCPUs (AMD EPYC).", "Together these used 5.3 vCPU-hours."]}}